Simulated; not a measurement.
{"material": "amorphous Sb₆Se₉₄", "nominal_atomic_percent": {"Sb": 6.0, "Se": 94.0}, "how_its_cells_were_made": "A learned potential (a NEP) cooled 6 melts of about 100 atoms (starting temperature 1200 K) at 0.7 K/ps, under 0.3 GPa, and another, PET-MAD, annealed them. VASP, in r²SCAN+rVV10 without spin, then relaxed each glass's atoms and volume at 0 K. The melts were cooled under a load, which was chosen to bring six trial glasses near their measured densities. So fast a quench leaves more disorder than a real glass has, and the composition may really crystallise or unmix.", "cell": "Number 4 of 6. One cell's values scatter about the glass's.", "atoms_in_the_cell": {"Sb": 6, "Se": 94}, "structure": {"method": "A learned potential's quench, last relaxed in r²SCAN+rVV10 by our DFT code.", "cubic_cell_side_angstrom": 14.576, "positions_angstrom": {"Sb": [[7.55, 4.31, 9.8], [11.62, 13.41, 3.56], [10.3, 2.48, 0.06], [9.25, 12.29, 6.46], [10.7, 6.82, 2.18], [9.23, 2.52, 3.94]], "Se": [[6.95, 13.31, 0.99], [1.62, 14.3, 11.03], [2.57, 11.06, 12.39], [6.9, 3.51, 7.35], [8.83, 12.02, 0.31], [12.0, 0.43, 0.23], [13.74, 12.31, 9.75], [7.81, 9.29, 2.67], [10.99, 9.32, 11.39], [5.75, 2.58, 3.04], [11.2, 11.64, 11.82], [1.28, 6.94, 13.9], [5.9, 6.77, 3.51], [12.49, 4.11, 4.49], [4.61, 0.48, 2.55], [3.55, 12.18, 1.47], [8.51, 8.18, 10.12], [11.83, 4.01, 1.31], [6.81, 11.26, 6.41], [9.96, 9.01, 3.54], [11.37, 4.18, 10.7], [13.52, 8.52, 4.08], [4.33, 5.4, 4.77], [2.98, 1.15, 1.02], [3.92, 8.94, 6.21], [14.48, 5.38, 7.54], [7.71, 5.89, 12.03], [13.52, 0.81, 13.06], [3.34, 8.55, 9.84], [12.88, 3.81, 6.81], [10.52, 1.34, 5.93], [14.14, 6.15, 12.43], [6.41, 1.77, 14.21], [10.05, 4.96, 8.98], [11.73, 8.86, 13.66], [3.21, 8.48, 1.42], [5.39, 6.46, 11.83], [8.84, 0.24, 7.16], [11.66, 0.61, 11.42], [7.55, 5.17, 0.4], [0.73, 3.14, 11.1], [0.96, 9.65, 3.71], [5.16, 7.6, 0.53], [13.15, 7.73, 1.84], [7.17, 7.1, 6.54], [6.97, 1.52, 4.77], [8.33, 5.0, 6.29], [6.41, 1.29, 11.9], [2.47, 6.38, 9.97], [0.6, 13.06, 7.94], [14.35, 10.07, 10.07], [5.34, 8.52, 12.89], [1.04, 1.35, 2.34], [14.21, 12.15, 1.24], [13.31, 6.94, 8.82], [8.39, 2.08, 10.95], [8.08, 9.81, 0.4], [5.15, 12.43, 14.32], [1.59, 3.3, 3.54], [7.45, 11.62, 12.01], [3.84, 1.04, 8.1], [6.69, 7.15, 8.8], [4.15, 10.27, 2.67], [12.04, 6.57, 13.53], [1.88, 13.18, 13.09], [9.3, 9.78, 8.55], [9.35, 0.87, 1.94], [3.85, 4.96, 8.69], [12.38, 12.15, 5.77], [10.54, 8.57, 6.94], [4.59, 12.64, 9.95], [11.08, 6.05, 4.63], [3.52, 12.84, 5.59], [2.4, 9.46, 7.9], [2.85, 7.17, 4.99], [3.65, 0.6, 5.78], [9.28, 12.67, 10.95], [2.56, 1.83, 11.65], [0.49, 5.08, 2.52], [13.89, 3.29, 13.02], [7.58, 5.3, 2.87], [13.48, 14.03, 6.71], [12.0, 11.51, 1.8], [1.99, 5.17, 0.6], [5.61, 12.31, 4.68], [6.24, 11.01, 10.05], [0.47, 10.01, 12.32], [5.61, 3.98, 14.43], [4.94, 3.71, 10.35], [12.82, 8.79, 7.43], [12.06, 2.08, 9.74], [0.66, 11.98, 3.33], [5.72, 14.47, 8.83], [9.17, 12.66, 3.92]]}}, "density": {"method": "The volume that VASP's r²SCAN+rVV10 gave after the learned potential's quench.", "known_error": "It was about 4% under the measured density in 32 chalcogenide glasses and films.", "g_per_cm3": 4.37}, "thermal_conductivity": {"method": "Calculated by the harmonic theory of Allen and Feldman, in r²SCAN+rVV10 without spin, by our plane-wave PAW DFT code. That relaxed the cell's atoms again at its volume, to 0.003 eV/Å, and found its force constants by perturbation theory, at 300 eV and Γ. They were interpolated to 4×4×4 wavevectors, with the long-ranged forces of the Born charges. A mode's diffusivity sums its couplings to the others by the heat flux, and we gave that sum's delta function a Gaussian's standard deviation of 0.33 meV, which is four spacings of the lower half of the modes. The modes have Bose–Einstein statistics, and the structure is frozen at every temperature. Anharmonicity, the long free paths of sound waves, any electrons' heat and a film's interfaces are left out.", "known_error": "It usually reads low, and it failed its check on changes. For about 35 chalcogenide glasses and films at room temperature, it gave a median of about 0.75 of the measured value, and 0.6 to 1.15 for eight in ten. Most bulk selenides read about 0.7, as did Ge₂Sb₂Te₅, the best-measured film, while one laboratory's films and two Te-rich glasses mostly read high. It followed the changes among bulk Ge–Ga–Se glasses, but among like tellurides it did worse than assuming none. Other temperatures are unchecked, and many such glasses soften or crystallise below 600 K.", "at_300_k_w_per_m_k": 0.126, "along_x_y_and_z_at_300_k_w_per_m_k": [0.119, 0.12, 0.141], "by_temperature_w_per_m_k": {"100 K": 0.117, "150 K": 0.123, "200 K": 0.125, "250 K": 0.126, "300 K": 0.126, "400 K": 0.127, "500 K": 0.127, "600 K": 0.128}}, "dielectric_response": {"method": "Perturbation theory in r²SCAN+rVV10 by our DFT code, on one shifted k-point, with the ions' part from the harmonic modes at Γ. One soft mode can dominate that part in a cell.", "known_error": "These weren't checked against measurements, and defect levels in a quenched cell's gap can inflate them. In 99 chalcogenide cells the electronic constant was a median 6% above that of a method in VASP, and the static one 9%. In this cell, the program warned that the k-points may be too few for this response.", "electronic_dielectric_constant": 8.26, "static_dielectric_constant": 11.5, "mean_born_charges_e": {"Sb": 2.66, "Se": -0.17}}, "run_times": ["r²SCAN+rVV10 relaxation, perturbation theory with a field and Allen–Feldman sums in our DFT code (100 atoms): 1,103 s on 16 vCPUs (AMD EPYC)."]}